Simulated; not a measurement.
{"formula": "KHF2", "space_group": "I4/mcm", "property": "refractive index and optical absorption", "method": {"name": "r²SCAN by independent particles, moved to HSE06's gap, without excitons, local fields, phonons or spin–orbit coupling", "program": "dft", "known_error": "In our tests on 54 crystals with direct gaps over 1.2 eV, it missed the refractive index measured below the gap by 3% on average, while Abbe numbers were about a quarter too high, and absorption near the edge was often only half the measured."}, "notes": ["The onsets rest on HSE06's gap, which is too narrow in such halides, and leave out excitons, which lower a real edge and so take back part of that error. In our tests on five, that gap lay from 1.5 eV under the measured edge of absorption to 0.3 above it.", "The remaining notes are on the crystal's structure and ground state.", "The gap of a halide in r²SCAN is typically 25 to 35% too narrow, by our tests."], "values": {"refractive_index_at_long_wavelengths": 1.37, "electronic_permittivity": 1.88, "refractive_index_at_589_nm": 1.37, "refractive_index_at_589_nm_by_polarisation": {"across c": 1.38, "along c": 1.36}, "birefringence_at_long_wavelengths": 0.02, "birefringence_at_589_nm": 0.02, "abbe_number": 130, "onset_of_direct_absorption_at_1_per_μm_eV": 9.44, "onset_above_band_gap_eV": 0.04, "onset_of_direct_absorption_at_10_per_μm_eV": 10.26, "direct_absorption_at_589_nm_per_μm": 0, "efficiency_of_an_ideal_solar_cell_0.5_μm_thick_by_direct_absorption_percent": 0.0}, "measured": ["Measured: refractive index 1.352 (at 589 nm, middle principal value).", "Measured: refractive index 1.354 (single crystal, at 589 nm, in the basal plane).", "Measured: refractive index 1.342 (single crystal, at 589 nm, along c)."], "structure": {"cell": {"a": 5.615, "c": 6.731}, "sites": [["K", "4a", 0, 0, 0.25], ["H", "4d", 0, 0.5, 0], ["F", "8h", 0.1434, 0.6434, 0]], "relaxed_in": "r²SCAN", "starting_structure": "a measured one from the Crystallography Open Database"}, "ground_state": {"method": "r²SCAN", "program": "dft", "energy_above_hull_meV_per_atom": 0, "magnetic_order": "none"}, "notes_on_the_results": {"notes": ["Every transition is moved up by 1.35 eV, which makes the least direct gap 9.40 eV, as in HSE06. That is also its band gap.", "The transition across r²SCAN's least direct gap, at Γ, is allowed: its Kane energy 2|p|²/m is 3.54 eV, as a mean over polarisations (5.3 across c and 0.00 along c). That is summed over the 3 transitions within about 0.03 eV of the lowest.", "Some polarisation reaches 1 per μm at 9.42 eV, and at 10.02 eV all of them do, a spread of 0.59 eV. By axis, it is first reached at 9.42 eV across c and 10.02 eV along c.", "Up to 16 eV, the mean ε₂, smoothed, has peaks of 1.5 at 13.7 eV, 1.3 at 14.6 eV and 1.0 at 15.4 eV."]}, "run_times": {"this_property": ["HSE06 single point with band energies, 2 runs (8 atoms, 75 k-points): 8 s (bands at 4 k-points) and 10 s (bands at 2 k-points) on 16 vCPUs (AMD EPYC).", "r²SCAN single point with independent-particle optics, 2 runs (8 atoms, 192 k-points): 4 s (1 k-point for the optics, 20 empty bands) and 54 s (29 empty bands) on 4 vCPUs (AMD EPYC).", "Together these used 8.7 vCPU-minutes."]}}